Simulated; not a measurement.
{"series": "A free film of non-polar orthorhombic (Pbcn) Hf0.5Zr0.5O2 with (010) faces, at its crystal's own lattice, bare", "what_changes": "the thickness", "about": "These values are gathered from the members' own records, and the series may have further members that aren't given here. A pair of members is compared in the methods that have both. The methods disagree on it if two put it in opposite orders, each by more than any stated margin, and it's otherwise too close to tell if one is within that margin. Signs are counted likewise. A percentage is null where the mean size is within the margin. Agreement between methods doesn't show that they're right.", "quantities": [{"quantity": "the mean surface energy of its two faces, in J/m²", "methods_and_checks": ["Single points, in VASP unless another code is named, on r²SCAN+rVV10 structures that the learned potential PET-MAD searched, at 0 K with static nuclei. One-shot HSE06 is HSE06's energy and levels on r²SCAN+rVV10's orbitals, without self-consistency. r²SCAN+rVV10's bare surface energies, as means over Wulff shapes, against 17 measured on oxides, nearly all by calorimetry on powders: 28% off on average (our mark is 25%), and 7 are too large in size; the changes between them are 79% off (mark 50%), and 37 of 49 go the right way. This missed our marks. The measurements disagree too: monoclinic ZrO2 has 3.45 J/m² by its heat of solution (Radha et al., 2009), and 1.93 by that of adsorbing water (Drazin and Castro, 2015). r²SCAN+rVV10's shifts of the outer atoms, against 18 from diffraction on TiO2, Al2O3, MgO and ZnO: 64% off on average (our mark is 40%), and 12 are too large in size; 16 of 18 have the right sign. This missed our marks. A search with twice the effort, from another seed, found a lower form, by over 0.02 J/m², in 0 of 40 bare films that keep their phase. The largest gain was 0.00 J/m², or 0% of their mean surface energy. The records give the forms so found, but a film with no such start may have missed as much."], "members": [{"member": "4 layers", "r²SCAN+rVV10": 1.59, "r²SCAN": 1.387, "PBEsol": 1.294, "LDA": 1.503, "one-shot HSE06": 1.298, "HSE06": 1.297}, {"member": "5 layers", "r²SCAN+rVV10": 1.595, "r²SCAN": 1.391, "PBEsol": 1.299, "LDA": 1.508, "one-shot HSE06": 1.302, "HSE06": 1.301}, {"member": "6 layers", "note": "A film that we count as having left this phase is 0.08 J/m² lower in r²SCAN+rVV10.", "r²SCAN+rVV10": 1.626, "r²SCAN": 1.423, "PBEsol": 1.324, "LDA": 1.526, "one-shot HSE06": 1.328, "HSE06": 1.325}, {"member": "8 layers", "r²SCAN+rVV10": 1.628, "r²SCAN": 1.424, "PBEsol": 1.325, "LDA": 1.528, "one-shot HSE06": 1.327, "HSE06": 1.324}], "agreement": {"margin": 0.02, "all methods": {"on_each_member's_sign": {"agree": 4, "disagree": 0}, "on_each_pair's_order": {"agree": 2, "disagree": 0, "too_close_to_tell": 4}}, "r²SCAN against r²SCAN+rVV10": {"on_each_member's_sign": {"agree": 4, "disagree": 0}, "on_each_pair's_order": {"agree": 4, "disagree": 0, "too_close_to_tell": 2}, "mean_difference": -0.203, "mean_absolute_difference_as_percent_of_the_mean_size": 12.6, "mean_absolute_difference_in_changes_between_members_as_percent_of_their_mean_size": 2.8}, "PBEsol against r²SCAN+rVV10": {"on_each_member's_sign": {"agree": 4, "disagree": 0}, "on_each_pair's_order": {"agree": 4, "disagree": 0, "too_close_to_tell": 2}, "mean_difference": -0.299, "mean_absolute_difference_as_percent_of_the_mean_size": 18.6, "mean_absolute_difference_in_changes_between_members_as_percent_of_their_mean_size": 18.6}, "LDA against r²SCAN+rVV10": {"on_each_member's_sign": {"agree": 4, "disagree": 0}, "on_each_pair's_order": {"agree": 2, "disagree": 0, "too_close_to_tell": 4}, "mean_difference": -0.0935, "mean_absolute_difference_as_percent_of_the_mean_size": 5.8, "mean_absolute_difference_in_changes_between_members_as_percent_of_their_mean_size": 35.9}, "one-shot HSE06 against r²SCAN+rVV10": {"on_each_member's_sign": {"agree": 4, "disagree": 0}, "on_each_pair's_order": {"agree": 4, "disagree": 0, "too_close_to_tell": 2}, "mean_difference": -0.296, "mean_absolute_difference_as_percent_of_the_mean_size": 18.4, "mean_absolute_difference_in_changes_between_members_as_percent_of_their_mean_size": 22.1}, "HSE06 against r²SCAN+rVV10": {"on_each_member's_sign": {"agree": 4, "disagree": 0}, "on_each_pair's_order": {"agree": 4, "disagree": 0, "too_close_to_tell": 2}, "mean_difference": -0.298, "mean_absolute_difference_as_percent_of_the_mean_size": 18.5, "mean_absolute_difference_in_changes_between_members_as_percent_of_their_mean_size": 27.6}}}, {"quantity": "the film's energy over the compound's usual crystal, in meV per cation", "methods_and_checks": ["Single points, in VASP unless another code is named, on r²SCAN+rVV10 structures that the learned potential PET-MAD searched, at 0 K with static nuclei. One-shot HSE06 is HSE06's energy and levels on r²SCAN+rVV10's orbitals, without self-consistency. r²SCAN+rVV10's bare surface energies, as means over Wulff shapes, against 17 measured on oxides, nearly all by calorimetry on powders: 28% off on average (our mark is 25%), and 7 are too large in size; the changes between them are 79% off (mark 50%), and 37 of 49 go the right way. This missed our marks. The measurements disagree too: monoclinic ZrO2 has 3.45 J/m² by its heat of solution (Radha et al., 2009), and 1.93 by that of adsorbing water (Drazin and Castro, 2015). r²SCAN+rVV10's shifts of the outer atoms, against 18 from diffraction on TiO2, Al2O3, MgO and ZnO: 64% off on average (our mark is 40%), and 12 are too large in size; 16 of 18 have the right sign. This missed our marks. A search with twice the effort, from another seed, found a lower form, by over 0.02 J/m², in 0 of 40 bare films that keep their phase. The largest gain was 0.00 J/m², or 0% of their mean surface energy. The records give the forms so found, but a film with no such start may have missed as much."], "members": [{"member": "4 layers", "r²SCAN+rVV10": 771.3, "r²SCAN": 665.5, "PBEsol": 666.6, "LDA": 798.9, "one-shot HSE06": 604.3, "HSE06": 605.8}, {"member": "5 layers", "r²SCAN+rVV10": 645.1, "r²SCAN": 555.2, "PBEsol": 564.2, "LDA": 679.7, "one-shot HSE06": 501.2, "HSE06": 502.7}, {"member": "6 layers", "note": "A film that we count as having left this phase is 0.08 J/m² lower in r²SCAN+rVV10.", "r²SCAN+rVV10": 568.0, "r²SCAN": 489.1, "PBEsol": 501.1, "LDA": 603.7, "one-shot HSE06": 438.3, "HSE06": 439.3}, {"member": "8 layers", "r²SCAN+rVV10": 459.4, "r²SCAN": 393.8, "PBEsol": 412.6, "LDA": 501.8, "one-shot HSE06": 349.1, "HSE06": 350.4}], "agreement": {"margin": 3.0, "all methods": {"on_each_member's_sign": {"agree": 4, "disagree": 0}, "on_each_pair's_order": {"agree": 6, "disagree": 0}}, "r²SCAN against r²SCAN+rVV10": {"on_each_member's_sign": {"agree": 4, "disagree": 0}, "on_each_pair's_order": {"agree": 6, "disagree": 0}, "mean_difference": -85.0, "mean_absolute_difference_as_percent_of_the_mean_size": 13.9, "mean_absolute_difference_in_changes_between_members_as_percent_of_their_mean_size": 13.0}, "PBEsol against r²SCAN+rVV10": {"on_each_member's_sign": {"agree": 4, "disagree": 0}, "on_each_pair's_order": {"agree": 6, "disagree": 0}, "mean_difference": -74.8, "mean_absolute_difference_as_percent_of_the_mean_size": 12.2, "mean_absolute_difference_in_changes_between_members_as_percent_of_their_mean_size": 18.5}, "LDA against r²SCAN+rVV10": {"on_each_member's_sign": {"agree": 4, "disagree": 0}, "on_each_pair's_order": {"agree": 6, "disagree": 0}, "mean_difference": 35.1, "mean_absolute_difference_as_percent_of_the_mean_size": 5.7, "mean_absolute_difference_in_changes_between_members_as_percent_of_their_mean_size": 4.5}, "one-shot HSE06 against r²SCAN+rVV10": {"on_each_member's_sign": {"agree": 4, "disagree": 0}, "on_each_pair's_order": {"agree": 6, "disagree": 0}, "mean_difference": -138.0, "mean_absolute_difference_as_percent_of_the_mean_size": 22.5, "mean_absolute_difference_in_changes_between_members_as_percent_of_their_mean_size": 18.2}, "HSE06 against r²SCAN+rVV10": {"on_each_member's_sign": {"agree": 4, "disagree": 0}, "on_each_pair's_order": {"agree": 6, "disagree": 0}, "mean_difference": -136.0, "mean_absolute_difference_as_percent_of_the_mean_size": 22.3, "mean_absolute_difference_in_changes_between_members_as_percent_of_their_mean_size": 18.1}}}, {"quantity": "the film's gap, in eV", "methods_and_checks": ["Single points, in VASP unless another code is named, on r²SCAN+rVV10 structures that the learned potential PET-MAD searched, at 0 K with static nuclei. One-shot HSE06 is HSE06's energy and levels on r²SCAN+rVV10's orbitals, without self-consistency. The crystals' ionisation energies in HSE06, one-shot or self-consistent, against 9 from photoemission on oxides and GaN: 7% off on average (our mark is 10%), and 3 are too large in size; the changes between them are 71% off (mark 50%), and 24 of 27 go the right way. This missed our marks. A search with twice the effort, from another seed, found a lower form, by over 0.02 J/m², in 0 of 40 bare films that keep their phase. The largest gain was 0.00 J/m², or 0% of their mean surface energy. The records give the forms so found, but a film with no such start may have missed as much. One-shot gaps are wider than self-consistent ones by 10% in TiO2, 32% in CeO2, and within 5% of them in our other compounds that had both."], "members": [{"member": "4 layers", "r²SCAN+rVV10": 4.29, "one-shot HSE06": 5.52, "HSE06": 5.41}, {"member": "5 layers", "r²SCAN+rVV10": 4.23, "one-shot HSE06": 5.45, "HSE06": 5.34}, {"member": "6 layers", "note": "A film that we count as having left this phase is 0.08 J/m² lower in r²SCAN+rVV10.", "r²SCAN+rVV10": 3.86, "one-shot HSE06": 5.1, "HSE06": 4.99}, {"member": "8 layers", "r²SCAN+rVV10": 3.7, "one-shot HSE06": 4.95, "HSE06": 4.84}], "agreement": {"margin": 0.05, "all methods": {"on_each_member's_sign": {"agree": 4, "disagree": 0}, "on_each_pair's_order": {"agree": 6, "disagree": 0}}, "one-shot HSE06 against r²SCAN+rVV10": {"on_each_member's_sign": {"agree": 4, "disagree": 0}, "on_each_pair's_order": {"agree": 6, "disagree": 0}, "mean_difference": 1.23, "mean_absolute_difference_as_percent_of_the_mean_size": 30.7, "mean_absolute_difference_in_changes_between_members_as_percent_of_their_mean_size": 4.7}, "HSE06 against r²SCAN+rVV10": {"on_each_member's_sign": {"agree": 4, "disagree": 0}, "on_each_pair's_order": {"agree": 6, "disagree": 0}, "mean_difference": 1.12, "mean_absolute_difference_as_percent_of_the_mean_size": 28.0, "mean_absolute_difference_in_changes_between_members_as_percent_of_their_mean_size": 4.7}}}, {"quantity": "the crystal's ionisation energy through the film's faces, as their mean, in eV", "methods_and_checks": ["Single points, in VASP unless another code is named, on r²SCAN+rVV10 structures that the learned potential PET-MAD searched, at 0 K with static nuclei. One-shot HSE06 is HSE06's energy and levels on r²SCAN+rVV10's orbitals, without self-consistency. The crystals' ionisation energies in HSE06, one-shot or self-consistent, against 9 from photoemission on oxides and GaN: 7% off on average (our mark is 10%), and 3 are too large in size; the changes between them are 71% off (mark 50%), and 24 of 27 go the right way. This missed our marks. A search with twice the effort, from another seed, found a lower form, by over 0.02 J/m², in 0 of 40 bare films that keep their phase. The largest gain was 0.00 J/m², or 0% of their mean surface energy. The records give the forms so found, but a film with no such start may have missed as much. One-shot gaps are wider than self-consistent ones by 10% in TiO2, 32% in CeO2, and within 5% of them in our other compounds that had both."], "members": [{"member": "4 layers", "r²SCAN+rVV10": 7.89, "one-shot HSE06": 8.65, "HSE06": 8.64}, {"member": "5 layers", "r²SCAN+rVV10": 7.85, "one-shot HSE06": 8.61, "HSE06": 8.6}, {"member": "6 layers", "note": "A film that we count as having left this phase is 0.08 J/m² lower in r²SCAN+rVV10.", "r²SCAN+rVV10": 7.86, "one-shot HSE06": 8.62, "HSE06": 8.6}, {"member": "8 layers", "r²SCAN+rVV10": 7.85, "one-shot HSE06": 8.61, "HSE06": 8.59}], "agreement": {"margin": 0.05, "all methods": {"on_each_member's_sign": {"agree": 4, "disagree": 0}, "on_each_pair's_order": {"agree": 0, "disagree": 0, "too_close_to_tell": 6}}, "one-shot HSE06 against r²SCAN+rVV10": {"on_each_member's_sign": {"agree": 4, "disagree": 0}, "on_each_pair's_order": {"agree": 0, "disagree": 0, "too_close_to_tell": 6}, "mean_difference": 0.76, "mean_absolute_difference_as_percent_of_the_mean_size": 9.7, "mean_absolute_difference_in_changes_between_members_as_percent_of_their_mean_size": null}, "HSE06 against r²SCAN+rVV10": {"on_each_member's_sign": {"agree": 4, "disagree": 0}, "on_each_pair's_order": {"agree": 0, "disagree": 0, "too_close_to_tell": 6}, "mean_difference": 0.745, "mean_absolute_difference_as_percent_of_the_mean_size": 9.5, "mean_absolute_difference_in_changes_between_members_as_percent_of_their_mean_size": null}}}, {"quantity": "the mean surface stress, in N/m", "methods_and_checks": ["Single points, in VASP unless another code is named, on r²SCAN+rVV10 structures that the learned potential PET-MAD searched, at 0 K with static nuclei. One-shot HSE06 is HSE06's energy and levels on r²SCAN+rVV10's orbitals, without self-consistency. It hasn't been checked against measurements. A search with twice the effort, from another seed, found a lower form, by over 0.02 J/m², in 0 of 40 bare films that keep their phase. The largest gain was 0.00 J/m², or 0% of their mean surface energy. The records give the forms so found, but a film with no such start may have missed as much."], "members": [{"member": "4 layers", "r²SCAN+rVV10": 2.22}, {"member": "5 layers", "r²SCAN+rVV10": 2.22}, {"member": "6 layers", "note": "A film that we count as having left this phase is 0.08 J/m² lower in r²SCAN+rVV10.", "r²SCAN+rVV10": 2.14}, {"member": "8 layers", "r²SCAN+rVV10": 2.15}]}]}